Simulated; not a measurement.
{"material": "Hg₀.₁₈₇₅Cd₀.₈₁₂₅Se/InAs₀.₇₅Sb₀.₂₅ on GaSb(110)", "family": "junctions between semiconductors of different families", "design": {"substrate": "GaSb", "face": "110", "first": "Hg0.1875Cd0.8125Se", "second": "InAs0.75Sb0.25"}, "junction": "Hg₀.₁₈₇₅Cd₀.₈₁₂₅Se/InAs₀.₇₅Sb₀.₂₅ on GaSb(110)", "substrate": "GaSb", "face": "110", "method": "VASP. Each layer is strained to the substrate's lattice and relaxed in r²SCAN+rVV10. Its band edges are HSE06's, plus the shift that spin–orbit coupling gives the valence edge in r²SCAN. A superlattice of the two, relaxed in r²SCAN, lines them up. An alloy's conduction edge is the centre of its lowest unfolded valley. Its valence edge comes from the centre of its cell's three top levels, split again by the standard three-band formula, with its parents' calculated splitting under this strain and the cell's own strength of spin–orbit coupling.", "check_against_measurements": {"summary": "Against 14 measured junctions between families, the barrier for holes missed by 0.38 eV on average and by up to 0.75. Ten have germanium or its tin alloy as one side, six of them from one laboratory, and all ten steps came out too large in size. Only two join a III–V to a II–VI, and both came out about 0.2 eV too small. The other two, with silicon and copper chloride, came out 0.6 eV too small, and silicon-rich layers were left out of these rules after that was seen. Ten were measured on (001), where the offset depends on the interface's make-up, and all were calculated on (110). Barriers for electrons missed by 0.34 on average, their changes were no better than predicting none, and the gaps weren't scored.", "properties": {"barrier for holes": {"bar": "missed, with values 0.38 eV off on average against a bar of 0.34, though its error in a change is 0.17 where predicting no change has 0.49", "least_change_taken_as_resolved": "0.65 eV"}}, "failed": {"barrier for electrons": "an error in a change of 0.34 eV, against a bar of 0.17 and 0.33 for predicting no change"}}, "limits": "The atoms are at rest and the interfaces abrupt. Each layer is taken as coherent and uniform, whether or not it could be grown so. This method's gaps are mostly too small, by up to about 0.3 eV in cubic III–V compounds, 0.5 in cubic II–VI ones and 0.9 in ZnO, so it can close a narrow gap that is really open. Real interfaces between families mix and dope each other, which is left out. Against the centre of the top levels in cells of 256 atoms, in r²SCAN without spin–orbit coupling, an alloy's valence edge was mostly within 0.04 eV, but up to 0.12 too low in alloys of very unlike anions, whose highest, partly localised level lay up to 0.18 above it. The small cell also mixes the valleys, so the conduction edge can lie 0.3 eV above the cell's lowest level, and is then uncertain by about 0.1.", "definition": "A barrier is the step in energy that a carrier meets in passing from the first layer into the second, as the mean of the superlattice's two interfaces. For electrons it is the second layer's conduction edge less the first's, and for holes the first layer's valence edge less the second's.", "barriers_eV": {"HSE06": {"electrons": -0.044, "holes": -0.881}, "HSE06 with spin–orbit coupling": {"electrons": -0.044, "holes": -0.913}}, "alignment_as_calculated": "of type I, with both carriers in the second layer, though its smaller barrier is near enough to zero for the method's error to change the type", "first_layer": {"material": "Hg0.1875Cd0.8125Se", "cell": "one special quasirandom structure of 32 atoms", "unstrained_a_by_Vegards_law_A": 6.124, "mean_strain_in_plane_percent": -0.24, "strain_along_growth_axis_percent": 0.23, "mean_tensile_stress_in_plane_GPa": -0.2, "mean_bond_lengths_A": {"Cd–Se": 2.645, "Hg–Se": 2.667}, "band_gap_eV": {"HSE06": 1.143, "HSE06 with spin–orbit coupling": 1.038}, "HSE06_valleys_above_conduction_edge_eV": {"Γ": [0.0], "L": [1.88, 1.88, 1.86, 1.86], "X": [2.75, 2.75, 2.74], "Δ": [2.84, 2.84, 2.81]}, "splitting_of_top_two_valence_bands_from_its_parents_under_this_strain_eV": 0.014, "small_cells_own_highest_level_above_the_valence_edge_eV": 0.003, "structure_before_relaxing": {"cell_A": [[8.639, 0.0, 0.0], [0.0, 12.218, 0.0], [0.0, 0.0, 8.673]], "symbols": ["Hg", "Se", "Cd", "Se", "Cd", "Se", "Cd", "Se", "Hg", "Se", "Cd", "Se", "Cd", "Se", "Cd", "Se", "Cd", "Se", "Cd", "Se", "Cd", "Se", "Cd", "Se", "Hg", "Se", "Cd", "Se", "Cd", "Se", "Cd", "Se"], "positions_A": [[0.0, 0.0, 1.084], [0.0, 1.527, 3.253], [2.16, 3.054, 3.253], [2.16, 4.582, 1.084], [0.0, 0.0, 5.421], [0.0, 1.527, 7.589], [2.16, 3.054, 7.589], [2.16, 4.582, 5.421], [0.0, 6.109, 1.084], [0.0, 7.636, 3.253], [2.16, 9.164, 3.253], [2.16, 10.691, 1.084], [0.0, 6.109, 5.421], [0.0, 7.636, 7.589], [2.16, 9.164, 7.589], [2.16, 10.691, 5.421], [4.32, 0.0, 1.084], [4.32, 1.527, 3.253], [6.48, 3.054, 3.253], [6.48, 4.582, 1.084], [4.32, 0.0, 5.421], [4.32, 1.527, 7.589], [6.48, 3.054, 7.589], [6.48, 4.582, 5.421], [4.32, 6.109, 1.084], [4.32, 7.636, 3.253], [6.48, 9.164, 3.253], [6.48, 10.691, 1.084], [4.32, 6.109, 5.421], [4.32, 7.636, 7.589], [6.48, 9.164, 7.589], [6.48, 10.691, 5.421]]}, "structure_after_relaxing": {"cell_A": [[8.639, 0.0, 0.0], [0.0, 12.218, 0.0], [0.0, 0.0, 8.681]], "symbols": ["Hg", "Se", "Cd", "Se", "Cd", "Se", "Cd", "Se", "Hg", "Se", "Cd", "Se", "Cd", "Se", "Cd", "Se", "Cd", "Se", "Cd", "Se", "Cd", "Se", "Cd", "Se", "Hg", "Se", "Cd", "Se", "Cd", "Se", "Cd", "Se"], "positions_A": [[0.0, 0.001, 1.085], [-0.0, 1.534, 3.271], [2.164, 3.054, 3.264], [2.16, 4.554, 1.085], [-0.0, -0.002, 5.426], [0.0, 1.534, 7.58], [2.164, 3.054, 7.587], [2.16, 4.581, 5.426], [0.0, 6.114, 1.085], [-0.0, 7.646, 3.271], [2.16, 9.17, 3.26], [2.176, 10.677, 1.085], [-0.0, 6.108, 5.426], [-0.0, 7.647, 7.581], [2.16, 9.17, 7.592], [2.161, 10.693, 5.426], [4.32, 0.008, 1.085], [4.32, 1.522, 3.257], [6.476, 3.054, 3.264], [6.48, 4.554, 1.085], [4.32, 0.003, 5.426], [4.32, 1.522, 7.594], [6.476, 3.054, 7.587], [6.479, 4.581, 5.426], [4.32, 6.113, 1.085], [4.32, 7.644, 3.271], [6.479, 9.17, 3.26], [6.463, 10.677, 1.085], [4.32, 6.107, 5.426], [4.32, 7.644, 7.58], [6.479, 9.17, 7.592], [6.479, 10.693, 5.426]]}}, "second_layer": {"material": "InAs0.75Sb0.25", "cell": "one special quasirandom structure of 32 atoms", "unstrained_a_by_Vegards_law_A": 6.196, "mean_strain_in_plane_percent": -1.4, "strain_along_growth_axis_percent": 1.12, "mean_tensile_stress_in_plane_GPa": -1.5, "mean_bond_lengths_A": {"In–As": 2.636, "In–Sb": 2.772}, "band_gap_eV": {"HSE06": 0.218, "HSE06 with spin–orbit coupling": 0.081}, "HSE06_valleys_above_conduction_edge_eV": {"Γ": [0.0], "L": [1.2, 1.2, 0.97, 0.96], "X": [1.69, 1.69, 1.51], "Δ": [1.73, 1.73, 1.57]}, "splitting_of_top_two_valence_bands_from_its_parents_under_this_strain_eV": 0.097, "small_cells_own_highest_level_above_the_valence_edge_eV": 0.035, "structure_before_relaxing": {"cell_A": [[8.639, 0.0, 0.0], [0.0, 12.218, 0.0], [0.0, 0.0, 8.837]], "symbols": ["In", "As", "In", "As", "In", "As", "In", "As", "In", "As", "In", "As", "In", "Sb", "In", "As", "In", "As", "In", "As", "In", "Sb", "In", "Sb", "In", "As", "In", "As", "In", "Sb", "In", "As"], "positions_A": [[0.0, 0.0, 1.105], [0.0, 1.527, 3.314], [2.16, 3.054, 3.314], [2.16, 4.582, 1.105], [0.0, 0.0, 5.523], [0.0, 1.527, 7.732], [2.16, 3.054, 7.732], [2.16, 4.582, 5.523], [0.0, 6.109, 1.105], [0.0, 7.636, 3.314], [2.16, 9.164, 3.314], [2.16, 10.691, 1.105], [0.0, 6.109, 5.523], [0.0, 7.636, 7.732], [2.16, 9.164, 7.732], [2.16, 10.691, 5.523], [4.32, 0.0, 1.105], [4.32, 1.527, 3.314], [6.48, 3.054, 3.314], [6.48, 4.582, 1.105], [4.32, 0.0, 5.523], [4.32, 1.527, 7.732], [6.48, 3.054, 7.732], [6.48, 4.582, 5.523], [4.32, 6.109, 1.105], [4.32, 7.636, 3.314], [6.48, 9.164, 3.314], [6.48, 10.691, 1.105], [4.32, 6.109, 5.523], [4.32, 7.636, 7.732], [6.48, 9.164, 7.732], [6.48, 10.691, 5.523]]}, "structure_after_relaxing": {"cell_A": [[8.639, 0.0, 0.0], [0.0, 12.218, 0.0], [0.0, 0.0, 8.86]], "symbols": ["In", "As", "In", "As", "In", "As", "In", "As", "In", "As", "In", "As", "In", "Sb", "In", "As", "In", "As", "In", "As", "In", "Sb", "In", "Sb", "In", "As", "In", "As", "In", "Sb", "In", "As"], "positions_A": [[0.014, 0.016, 1.125], [0.018, 1.484, 3.309], [2.151, 3.017, 3.317], [2.145, 4.539, 1.154], [-0.001, 0.038, 5.521], [0.024, 1.485, 7.768], [2.076, 3.139, 7.755], [2.142, 4.534, 5.49], [0.005, 6.065, 1.216], [0.014, 7.657, 3.301], [2.147, 9.175, 3.308], [2.14, 10.703, 1.159], [0.089, 6.15, 5.429], [0.015, 7.643, 7.771], [2.16, 9.368, 7.76], [2.142, 10.709, 5.482], [4.309, -0.065, 1.21], [4.298, 1.493, 3.306], [6.483, 2.936, 3.241], [6.494, 4.547, 1.167], [4.322, -0.039, 5.432], [4.306, 1.486, 7.766], [6.574, 3.066, 7.855], [6.491, 4.54, 5.5], [4.314, 6.044, 1.201], [4.304, 7.653, 3.301], [6.491, 9.153, 3.322], [6.5, 10.702, 1.158], [4.225, 6.126, 5.442], [4.304, 7.642, 7.77], [6.478, 9.341, 7.749], [6.499, 10.705, 5.484]]}}, "superlattice_before_relaxing": {"cell_A": [[8.639, 0.0, 0.0], [0.0, 12.218, 0.0], [0.0, 0.0, 35.083]], "symbols": ["Hg", "Se", "Cd", "Se", "Cd", "Se", "Cd", "Se", "Hg", "Se", "Cd", "Se", "Cd", "Se", "Cd", "Se", "Cd", "Se", "Cd", "Se", "Cd", "Se", "Cd", "Se", "Hg", "Se", "Cd", "Se", "Cd", "Se", "Cd", "Se", "Hg", "Se", "Cd", "Se", "Cd", "Se", "Cd", "Se", "Hg", "Se", "Cd", "Se", "Cd", "Se", "Cd", "Se", "Cd", "Se", "Cd", "Se", "Cd", "Se", "Cd", "Se", "Hg", "Se", "Cd", "Se", "Cd", "Se", "Cd", "Se", "In", "As", "In", "As", "In", "As", "In", "As", "In", "As", "In", "As", "In", "Sb", "In", "As", "In", "As", "In", "As", "In", "Sb", "In", "Sb", "In", "As", "In", "As", "In", "Sb", "In", "As", "In", "As", "In", "As", "In", "As", "In", "As", "In", "As", "In", "As", "In", "Sb", "In", "As", "In", "As", "In", "As", "In", "Sb", "In", "Sb", "In", "As", "In", "As", "In", "Sb", "In", "As"], "positions_A": [[8.639, 0.001, 1.085], [8.639, 1.534, 3.271], [2.164, 3.054, 3.264], [2.16, 4.554, 1.085], [8.639, 12.216, 5.426], [8.639, 1.534, 7.58], [2.164, 3.054, 7.587], [2.16, 4.581, 5.426], [8.639, 6.114, 1.085], [8.639, 7.646, 3.271], [2.16, 9.17, 3.26], [2.176, 10.677, 1.085], [8.639, 6.108, 5.426], [8.639, 7.647, 7.581], [2.16, 9.17, 7.592], [2.161, 10.693, 5.426], [4.32, 0.008, 1.085], [4.32, 1.522, 3.257], [6.476, 3.054, 3.264], [6.48, 4.554, 1.085], [4.32, 0.003, 5.426], [4.32, 1.522, 7.594], [6.476, 3.054, 7.587], [6.479, 4.581, 5.426], [4.32, 6.113, 1.085], [4.32, 7.644, 3.271], [6.479, 9.17, 3.26], [6.463, 10.677, 1.085], [4.32, 6.107, 5.426], [4.32, 7.644, 7.58], [6.479, 9.17, 7.592], [6.479, 10.693, 5.426], [8.639, 0.001, 9.766], [8.639, 1.534, 11.952], [2.164, 3.054, 11.945], [2.16, 4.554, 9.766], [8.639, 12.216, 14.107], [8.639, 1.534, 16.261], [2.164, 3.054, 16.268], [2.16, 4.581, 14.107], [8.639, 6.114, 9.766], [8.639, 7.646, 11.952], [2.16, 9.17, 11.941], [2.176, 10.677, 9.766], [8.639, 6.108, 14.107], [8.639, 7.647, 16.261], [2.16, 9.17, 16.273], [2.161, 10.693, 14.107], [4.32, 0.008, 9.766], [4.32, 1.522, 11.938], [6.476, 3.054, 11.945], [6.48, 4.554, 9.766], [4.32, 0.003, 14.107], [4.32, 1.522, 16.275], [6.476, 3.054, 16.268], [6.479, 4.581, 14.107], [4.32, 6.113, 9.766], [4.32, 7.644, 11.952], [6.479, 9.17, 11.941], [6.463, 10.677, 9.766], [4.32, 6.107, 14.107], [4.32, 7.644, 16.261], [6.479, 9.17, 16.273], [6.479, 10.693, 14.107], [0.014, 0.016, 18.486], [0.018, 1.484, 20.67], [2.151, 3.017, 20.679], [2.145, 4.539, 18.516], [8.639, 0.038, 22.883], [0.024, 1.485, 25.13], [2.076, 3.139, 25.117], [2.142, 4.534, 22.852], [0.005, 6.065, 18.578], [0.014, 7.657, 20.663], [2.147, 9.175, 20.669], [2.14, 10.703, 18.521], [0.089, 6.15, 22.791], [0.015, 7.643, 25.133], [2.16, 9.368, 25.122], [2.142, 10.709, 22.844], [4.309, 12.153, 18.572], [4.298, 1.493, 20.668], [6.483, 2.936, 20.602], [6.494, 4.547, 18.529], [4.322, 12.179, 22.794], [4.306, 1.486, 25.128], [6.574, 3.066, 25.217], [6.491, 4.54, 22.861], [4.314, 6.044, 18.563], [4.304, 7.653, 20.663], [6.491, 9.153, 20.684], [6.5, 10.702, 18.52], [4.225, 6.126, 22.804], [4.304, 7.642, 25.132], [6.478, 9.341, 25.111], [6.499, 10.705, 22.845], [0.014, 0.016, 27.347], [0.018, 1.484, 29.531], [2.151, 3.017, 29.54], [2.145, 4.539, 27.376], [8.639, 0.038, 31.743], [0.024, 1.485, 33.991], [2.076, 3.139, 33.978], [2.142, 4.534, 31.712], [0.005, 6.065, 27.439], [0.014, 7.657, 29.523], [2.147, 9.175, 29.53], [2.14, 10.703, 27.381], [0.089, 6.15, 31.652], [0.015, 7.643, 33.993], [2.16, 9.368, 33.982], [2.142, 10.709, 31.705], [4.309, 12.153, 27.432], [4.298, 1.493, 29.528], [6.483, 2.936, 29.463], [6.494, 4.547, 27.39], [4.322, 12.179, 31.655], [4.306, 1.486, 33.988], [6.574, 3.066, 34.077], [6.491, 4.54, 31.722], [4.314, 6.044, 27.423], [4.304, 7.653, 29.523], [6.491, 9.153, 29.544], [6.5, 10.702, 27.38], [4.225, 6.126, 31.664], [4.304, 7.642, 33.992], [6.478, 9.341, 33.971], [6.499, 10.705, 31.706]]}, "superlattice_after_relaxing": {"cell_A": [[8.639, 0.0, 0.0], [0.0, 12.218, 0.0], [0.0, 0.0, 35.083]], "symbols": ["Hg", "Se", "Cd", "Se", "Cd", "Se", "Cd", "Se", "Hg", "Se", "Cd", "Se", "Cd", "Se", "Cd", "Se", "Cd", "Se", "Cd", "Se", "Cd", "Se", "Cd", "Se", "Hg", "Se", "Cd", "Se", "Cd", "Se", "Cd", "Se", "Hg", "Se", "Cd", "Se", "Cd", "Se", "Cd", "Se", "Hg", "Se", "Cd", "Se", "Cd", "Se", "Cd", "Se", "Cd", "Se", "Cd", "Se", "Cd", "Se", "Cd", "Se", "Hg", "Se", "Cd", "Se", "Cd", "Se", "Cd", "Se", "In", "As", "In", "As", "In", "As", "In", "As", "In", "As", "In", "As", "In", "Sb", "In", "As", "In", "As", "In", "As", "In", "Sb", "In", "Sb", "In", "As", "In", "As", "In", "Sb", "In", "As", "In", "As", "In", "As", "In", "As", "In", "As", "In", "As", "In", "As", "In", "Sb", "In", "As", "In", "As", "In", "As", "In", "Sb", "In", "Sb", "In", "As", "In", "As", "In", "Sb", "In", "As"], "positions_A": [[8.658, 0.204, 0.87], [8.641, 1.389, 3.297], [2.147, 2.921, 3.277], [2.137, 4.469, 1.104], [8.642, 12.069, 5.451], [8.642, 1.397, 7.61], [2.161, 2.933, 7.614], [2.166, 4.454, 5.448], [8.642, 6.154, 1.007], [8.634, 7.491, 3.346], [2.151, 8.997, 3.289], [2.105, 10.665, 1.194], [8.642, 5.972, 5.506], [8.64, 7.524, 7.648], [2.159, 9.049, 7.632], [2.164, 10.548, 5.451], [4.319, -0.098, 1.229], [4.321, 1.418, 3.386], [6.496, 2.916, 3.339], [6.503, 4.479, 1.187], [4.319, -0.141, 5.522], [4.318, 1.397, 7.671], [6.479, 2.922, 7.633], [6.475, 4.461, 5.486], [4.318, 6.102, 0.991], [4.329, 7.505, 3.305], [6.493, 9.027, 3.251], [6.543, 10.665, 1.126], [4.319, 5.995, 5.476], [4.32, 7.522, 7.638], [6.481, 9.052, 7.621], [6.477, 10.55, 5.437], [8.639, -0.112, 9.811], [8.641, 1.399, 12.017], [2.161, 2.927, 11.984], [2.159, 4.425, 9.806], [8.638, 12.089, 14.181], [8.637, 1.451, 16.339], [2.158, 3.041, 16.42], [2.159, 4.443, 14.157], [8.641, 5.994, 9.828], [8.64, 7.525, 12.013], [2.159, 9.05, 11.978], [2.174, 10.554, 9.809], [8.641, 5.967, 14.148], [8.633, 7.546, 16.301], [2.158, 9.118, 16.386], [2.157, 10.561, 14.154], [4.319, -0.118, 9.835], [4.317, 1.395, 12.004], [6.478, 2.918, 11.97], [6.48, 4.43, 9.809], [4.32, -0.139, 14.158], [4.32, 1.456, 16.3], [6.48, 3.045, 16.372], [6.479, 4.451, 14.125], [4.318, 5.995, 9.824], [4.319, 7.522, 12.016], [6.48, 9.051, 11.982], [6.465, 10.552, 9.807], [4.318, 5.97, 14.157], [4.325, 7.548, 16.314], [6.48, 9.142, 16.418], [6.481, 10.559, 14.164], [0.008, -0.031, 18.558], [0.019, 1.597, 20.622], [2.154, 3.147, 20.651], [2.164, 4.638, 18.491], [8.635, 0.168, 22.843], [0.023, 1.61, 25.088], [2.079, 3.255, 25.089], [2.134, 4.643, 22.829], [0.0, 6.113, 18.541], [0.017, 7.782, 20.577], [2.155, 9.313, 20.655], [2.163, 10.719, 18.445], [0.084, 6.263, 22.702], [0.014, 7.757, 25.056], [2.162, 9.48, 25.09], [2.14, 10.838, 22.826], [4.309, 12.203, 18.511], [4.297, 1.605, 20.571], [6.482, 3.063, 20.53], [6.474, 4.639, 18.439], [4.324, 12.305, 22.716], [4.308, 1.601, 25.065], [6.573, 3.185, 25.192], [6.496, 4.634, 22.818], [4.319, 6.132, 18.567], [4.302, 7.776, 20.63], [6.485, 9.274, 20.69], [6.474, 10.725, 18.495], [4.227, 6.217, 22.745], [4.305, 7.753, 25.066], [6.477, 9.454, 25.084], [6.499, 10.831, 22.835], [0.013, 0.134, 27.288], [0.016, 1.613, 29.46], [2.155, 3.139, 29.493], [2.145, 4.662, 27.336], [8.637, 0.143, 31.646], [0.018, 1.631, 33.839], [2.13, 3.184, 33.867], [2.153, 4.66, 31.663], [0.006, 6.19, 27.368], [0.013, 7.767, 29.467], [2.146, 9.29, 29.494], [2.14, 10.82, 27.347], [0.087, 6.261, 31.597], [0.027, 7.76, 33.93], [2.164, 9.479, 33.923], [2.153, 10.839, 31.661], [4.308, 12.274, 27.377], [4.302, 1.617, 29.476], [6.482, 3.071, 29.446], [6.494, 4.671, 27.36], [4.324, 12.335, 31.623], [4.29, 1.475, 34.044], [6.51, 3.098, 34.027], [6.478, 4.662, 31.724], [4.313, 6.165, 27.36], [4.306, 7.775, 29.456], [6.492, 9.269, 29.496], [6.5, 10.822, 27.342], [4.224, 6.263, 31.596], [4.294, 7.751, 33.938], [6.478, 9.415, 33.87], [6.487, 10.832, 31.648]]}, "run_times": ["r²SCAN+rVV10 relaxation of a strained layer in VASP, 2 runs (32 atoms): 861 to 2,498 s each on 16 vCPUs (AMD EPYC).", "r²SCAN and HSE06 levels of a strained layer in VASP, 2 runs (32 atoms): 1,560 to 3,425 s each on 16 vCPUs (AMD EPYC).", "r²SCAN levels of a strained layer, without and with spin–orbit coupling, in VASP, 2 runs (32 atoms): 1,209 to 1,262 s each on 16 vCPUs (AMD EPYC).", "r²SCAN relaxation of the superlattice in VASP (128 atoms): 4,555 s on 60 vCPUs (AMD EPYC)."]}